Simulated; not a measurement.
{"formula": "C10H8Cl2CuN2", "space_group": "C2/c", "property": "Bader charges", "method": {"name": "r²SCAN+rVV10, with Bader's analysis of the density", "program": "our DFT code", "known_error": "In our tests on over 100 crystals, our DFT code's and VASP's mean charges of an element differed by 0.01 e in the median, and by about 0.3 e at most, in perchlorates, where our DFT code's match a calculation with all the electrons."}, "notes": ["Sites are numbered by element in the order of the structure's list, and are given only where an element's atoms differ by 0.05 e or more.", "A Bader charge is not an oxidation state: in a salt it's usually smaller, and in an alloy it also counts how the atoms share the space.", "Our own script averages the atoms' charges, and gives any maximum of the density on a bond between two like atoms of a non-metal or metalloid to those atoms.", "The remaining notes are on the crystal's structure and ground state.", "r²SCAN binds monovalent Cu in halides too weakly against divalent Cu and the metal, by 0.3 to 0.5 eV for each Cu atom in our tests against measurement. So it makes the real CuCl, CuBr and CuI unstable, and halides with less Cu too stable.", "Without a U, the gap in r²SCAN+rVV10 of a compound with moments on an open d shell can be several times too narrow.", "r²SCAN+rVV10 can choose the wrong magnetic order, or give one to a crystal that really has none."], "caution": "The crystal's structure or ground state is in some doubt; see the notes after the results.", "structure": {"cell": {"a": 16.46, "b": 8.992, "c": 7.104, "beta": 110.41}, "sites": [["N", "8f", 0.0741, 0.2379, 0.3992], ["H", "8f", 0.062, 0.3887, 0.8517], ["H", "8f", 0.1712, 0.1162, 0.598], ["H", "8f", 0.2047, 0.4083, 0.1183], ["H", "8f", 0.2382, 0.1596, 0.2476], ["Cu", "4e", 0, 0.0672, 0.25], ["C", "8f", 0.0421, 0.3734, 0.3309], ["C", "8f", 0.0876, 0.4972, 0.9085], ["C", "8f", 0.1503, 0.2281, 0.5485], ["C", "8f", 0.1679, 0.4917, 0.5595], ["C", "8f", 0.1996, 0.3525, 0.6325], ["Cl", "8f", 0.089, 0.1082, 0.9461]], "relaxed_in": "r²SCAN+rVV10", "starting_structure": "a measured one from the Crystallography Open Database"}, "values": {"mean_charges_e": {"N": -1.3, "H": 0.1, "Cu": 1.06, "C": 0.2, "Cl": -0.65}, "charges_of_unlike_sites_e": {"C1": 0.52, "C2": -0.01, "C3": 0.54, "C4": -0.02, "C5": -0.02}, "mean_basin_volumes_Å3": {"N": 12.7, "H": 6.0, "Cu": 11.3, "C": 10.0, "Cl": 30.8}}, "ground_state": {"method": "r²SCAN+rVV10", "program": "our DFT code", "energy_above_hull_meV_per_atom": 248, "magnetic_order": "ferromagnetic", "kind_of_order_is_decided_in_this_method": false}, "notes_on_the_results": {"notes": ["The remaining notes are on the crystal's structure and ground state.", "The magnetic order is undecided, since the lowest states are too close to rank with confidence.", "The gap depends on the order: in r²SCAN+rVV10 and on the same k-points, another state, with opposed spins and no net moment, has a gap that is 0.12 eV wider."]}, "run_times": {"this_property": ["Our DFT code, r²SCAN+rVV10 single point with Bader charges (46 atoms, 128 k-points, spin-polarised): 2.3 min on 16 vCPUs (Intel Xeon)."]}}